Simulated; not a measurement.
{"formula": "Rb2HfCl4F2", "space_group": "C2/m", "property": "Bader charges", "method": {"name": "r²SCAN+rVV10, with Bader's analysis of the density", "program": "our DFT code", "known_error": "In our tests on over 100 crystals, our DFT code's and VASP's mean charges of an element differed by 0.01 e in the median, and by about 0.3 e at most, in perchlorates, where our DFT code's match a calculation with all the electrons."}, "notes": ["A Bader charge is not an oxidation state: in a salt it's usually smaller, and in an alloy it also counts how the atoms share the space.", "Our own script averages the atoms' charges, and gives any maximum of the density on a bond between two like atoms of a non-metal or metalloid to those atoms.", "The values leave out spin–orbit coupling.", "The remaining notes are on the crystal's structure and ground state.", "The gap of a halide in r²SCAN+rVV10 is typically 25 to 35% too narrow, by our tests."], "values": {"mean_charges_e": {"Rb": 0.89, "Hf": 2.65, "Cl": -0.72, "F": -0.77}, "mean_basin_volumes_Å3": {"Rb": 26.6, "Hf": 10.8, "Cl": 30.5, "F": 17.1}}, "structure": {"cell": {"a": 11.284, "b": 7.103, "c": 5.592, "beta": 101.02}, "sites": [["Rb", "4i", 0.332, 0, 0.6746], ["Hf", "2a", 0, 0, 0], ["Cl", "8j", 0.0988, 0.2487, 0.7994], ["F", "4i", 0.1395, 0, 0.2727]], "relaxed_in": "r²SCAN+rVV10", "starting_structure": "a calculated one from the Alexandria database"}, "ground_state": {"method": "r²SCAN+rVV10", "program": "our DFT code", "energy_above_hull_meV_per_atom": 22, "magnetic_order": "none"}, "run_times": {"this_property": ["Our DFT code, r²SCAN+rVV10 single point with Bader charges (9 atoms, 192 k-points): 22 s on 4 vCPUs (Intel Xeon)."]}}